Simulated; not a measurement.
{"formula": "Mn2NiPtSb2", "space_group": "R3m", "property": "Mössbauer parameters", "of": {"nucleus": "121Sb"}, "method": {"name": "r²SCAN", "program": "dft", "known_error": "In our tests its isomer shifts missed 16 measured ones by 0.5 mm/s on average, and its quadrupole couplings missed 83 measured ones of various elements, three of them Sb's, by 10% in the median."}, "notes": ["The parameters are for atoms at rest. Velocities are for the γ ray of 37.13 keV. The coupling is eQVzz, for the ground level's tabulated quadrupole moment Q of −543 mb (Stone, IAEA, INDC(NDS)-0833, 2021). A site's number counts its element's sites in the structure's order.", "The hyperfine field rests on the calculated magnetic order, leaves out its orbital and dipolar parts, and isn't given as a value. At Sb in Pd₂MnSb it was 15% too large (Phys. Rev. C 13, OSTI 7362589).", "The isomer shift is against InSb, from the density at the nucleus by a straight line that is fitted to the measured shifts of 16 sites. In our tests that line put InSb itself at +0.47 mm/s, and not at zero. How well it ranks similar crystals hasn't been tested.", "Spin–orbit coupling is left out, which can move the gradients at and beside Pt and Sb. In our tests it moved some heavy elements' by next to nothing, and Bi's in Bi₂Se₃ by over half.", "The gradients are those of the magnetic state, whose order, uneven filling of the orbitals or slight distortion can give a site a gradient or an asymmetry that the structure's symmetry forbids.", "The remaining notes are on the crystal's structure and ground state.", "r²SCAN can give a metal moments that are too large, or that the real one lacks, and can choose the wrong order.", "r²SCAN's large moments on Mn made several metals' volumes over 5% too large in our tests."], "structure": {"cell": {"a": 4.27, "c": 21.103}, "sites": [["Mn", "3a", 0, 0, 0], ["Mn", "3a", 0, 0, 0.4919], ["Ni", "3a", 0, 0, 0.1198], ["Pt", "3a", 0, 0, 0.6207], ["Sb", "3a", 0, 0, 0.2395], ["Sb", "3a", 0, 0, 0.7492]], "relaxed_in": "r²SCAN", "starting_structure": "a calculated one from the Materials Project"}, "values": {"sites": {"Sb1": {"isomer_shift_mm_per_s": 1.52, "quadrupole_coupling_mm_per_s": 2.5, "Vzz_1e21_V_per_m2": -5.7, "asymmetry": 0, "Vzz_axis": "along c (towards a neighbouring Ni)", "contact_hyperfine_field_T": null}, "Sb2": {"isomer_shift_mm_per_s": 1.86, "quadrupole_coupling_mm_per_s": -2.55, "Vzz_1e21_V_per_m2": 5.81, "asymmetry": 0, "Vzz_axis": "along c (towards a neighbouring Pt)", "contact_hyperfine_field_T": null}}, "mean_isomer_shift_mm_per_s": 1.69}, "ground_state": {"method": "r²SCAN", "program": "dft", "energy_above_hull_meV_per_atom": 11, "magnetic_order": "ferromagnetic"}, "notes_on_the_results": {"notes": ["At Sb1 the calculation gives a contact hyperfine field of +40.6 T, counted as positive along the crystal's net spin moment.", "At Sb2 the calculation gives a contact hyperfine field of +47.6 T, counted as positive along the crystal's net spin moment.", "By Löwdin's projections, Sb1's valence shell holds 1.69 s and 3.75 p electrons, of which the p orbital along the axis of Vzz holds 1.28 electrons, and the two across it 1.23 each on average; Sb2's valence shell holds 1.68 s and 3.92 p electrons, of which the p orbital along the axis of Vzz holds 1.27 electrons, and the two across it 1.33 each on average. These counts move charge from anions to cations, so they compare only between sites with like neighbours, and to about 0.03 electron. In our tests an imbalance of under 0.2 electron followed the gradient poorly. In a few test crystals an s electron was worth about −19 mm/s of shift, and a p electron +1."]}, "run_times": {"this_property": ["r²SCAN single point with electric field gradients, 2 runs (6 atoms, spin-polarised): 69 s (1,728 k-points) and 2.0 min (4,000 k-points) on 16 vCPUs (AMD EPYC).", "r²SCAN single point (6 atoms, 864 k-points, spin-polarised): 1.9 min on 4 vCPUs (AMD EPYC).", "Together these used 58 vCPU-minutes."]}}